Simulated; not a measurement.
{"fragment": "Ir(EtCp)(cod)", "formula": "IrC15H21", "covered_by": "Al*, 8 in the cell, or 4.5 a nm²", "abbreviations": {"EtCp": "ethylcyclopentadienyl, C7H9", "cod": "1,5-cyclooctadiene, C8H12"}, "face": "IrAl(110)", "about": "Part of a network of reactions for the thermal atomic layer deposition of IrAl on itself. The slab was cut from the crystal at rev-vdW-DF2's lattice (a = 3.006 Å), and is 6.5 Å thick, with its lowest 50% of atoms held and Al and Ir outermost. In rev-vdW-DF2 it had the lowest surface energy, by only 1 to 3%, of 8 endings of 5 low-index faces that aren't polar, each in its smallest cell, at chemical potentials midway between those of the film's equilibria with its two neighbouring solids. In rev-vdW-DF2's tests of this slab with Cl, CO and an adatom, a finer k-mesh than the energies' moved an energy of adsorption by up to 0.04 eV (2.2%), a wider cell (where the site was the same) by 0.02 eV (1.0%), and more held layers by 0.08 eV (4.1%), where the percentages are of those energies' mean size.", "method": "Plane-wave PAW DFT in our DFT code. rev-vdW-DF2 made the structures and vibrations, from starts that learned potentials proposed, and r²SCAN+rVV10, optB88-vdW and RPBE are single points on those structures. optB88-vdW is close kin to rev-vdW-DF2, so their agreement shows little. RPBE has no dispersion, so it binds large fragments too weakly, to the slab and to each other. A star marks what is adsorbed. Energies are electronic, with no zero-point energy unless they say so. PET-MAD ran with D3 dispersion. The slab is Al56Ir56, with its lowest 56 atoms held, in a cell of 1.79 nm² by 27.5 Å, with a dipole correction. Its k-mesh is 2×2 shifted for structures and 2×2 shifted for energies, which are extrapolated from a Gaussian smearing of 0.2 eV. Each energy had a search for lower electronic states. rev-vdW-DF2's also tested for a magnet, and the other methods have spin only where it found one. In a bond or a structure the slab's atoms are marked (s) and the layer's (l), and z is from the slab's highest atom under the layer alone. Atoms count as bonded within 1.22 times the sum of their covalent radii plus 0.1 Å, and hollows of different stacking aren't told apart. Wavenumbers are with the slab held still, so by the reduced mass the stretch of a bond to one of its atoms is too low, by up to about half where that atom is much the lighter. The layer is held still too, so the stretch of a heavy atom's bond to one of its light atoms can be several times too low. The layer serves as the surface. Its atoms stay near their places in the lowest arrangement found in which all touch the slab, and none of the slab's moves by over about 1.8 Å. Each energy is taken against that layer alone. Whatever the equation names is added to the whole layer. Whether such a layer would form, or last at a process's temperature, isn't tested here.", "the_layer_alone_in_rev-vdW-DF2": {"copies_by_their_bonds": {"Al to 2 Al and 2 Ir": 8}, "contacts_of_bonding_length_between_copies": {"Al–Al": 2}}, "known_errors": ["Against 9 binding energies of H, O and small molecules on Ru, Rh and Ir, derived from measurements, the mean absolute error was 0.33 eV (29% of the mean size) in rev-vdW-DF2, 0.49 (43%) in r²SCAN+rVV10, 0.33 (29%) in optB88-vdW and 0.29 (25%) in RPBE. In rev-vdW-DF2, all of them were too strong. RPBE's error is mostly that of NH₃ and two alkanes, which it binds too weakly or not at all. In rev-vdW-DF2, 7 differences between them of over 0.2 eV (0.61 on average) were 25% off, and 100% had the right sign. So rev-vdW-DF2 missed our pass mark (0.2 eV and 25%, with differences under 50% off and 85% right in sign). Trends between faces are barely tested. No measured case had a halogen, a precursor or a large ligand, or was on Mo or a compound.", "In all 26 whole reactions that were checked against tabulated enthalpies (of metal halides, carbonyls and RuO₄), all four methods put the way from the gaseous precursor to the film too far uphill, by a mean 1.6 to 1.9 eV a molecule (47% to 57% of the mean size). Their spread doesn't show this error, and how it's shared among the steps is unknown.", "That check is of clean faces. Among spectators only two values were checked, water's binding among O on Ru and CO's barrier to burning among O on Rh (with 0.44 of a layer, against the measured 0.5), and the mean absolute error was 0.18 eV (20% of the mean size) in rev-vdW-DF2, 0.33 (37%) in r²SCAN+rVV10, 0.18 (21%) in optB88-vdW and 0.27 (30%) in RPBE. These are too few for a pass.", "A lower arrangement may exist. A fragment that is no step's reactant has seldom had such a start.", "Of 161 random states and tops on covered faces, a search twice as long from another seed found one lower by over 0.1 eV for 29 (18%), by 1.12 eV at most, and only a higher one for 25. It found one for 1 of the 2 that had none.", "In 14 random cases with no spin in the narrower cells, VASP's r²SCAN+rVV10 gave the saddles' heights over their two ends within 0.008 eV of this program's on average (1.0% of their mean size), and 0.04 eV at worst."], "search": "The learned potential PET-MAD relaxed 112 starts, and then 96 changes to the lowest. The starts brought the free molecule down onto the layer, and as that could bond its centre to the surface, 72 more were docked. Another learned potential relaxed the lowest again, with more starts. DFT relaxed 4 of the proposed structures.", "reaction": "Ir(EtCp)(cod)(g) → Ir(EtCp)(cod)*", "its_energy_eV": {"covered": {"rev-vdW-DF2": -2.8, "r²SCAN+rVV10": -3.14, "optB88-vdW": -3.02, "RPBE": -1.26, "range": "1.88 eV, 74% of their mean size (0.34 eV without RPBE)", "signs": "agree"}, "clean": {"rev-vdW-DF2": -0.97, "r²SCAN+rVV10": -1.15, "optB88-vdW": -1.14, "RPBE": 0.47}}, "rise_from_the_clean_face_eV": {"rev-vdW-DF2": -1.83, "r²SCAN+rVV10": -1.99, "optB88-vdW": -1.88, "RPBE": -1.74, "range": "0.25 eV, 13% of their mean size (0.16 eV without RPBE)", "signs": "agree"}, "in_rev-vdW-DF2": {"bonded": "Ir to 2 Al; C to 1 Al", "bonded_on_the_clean_face": "no bond to the slab", "bonds_to_the_slab_Å": {"Ir1–Al(l)": [2.45, 2.46], "C16–Al(l)": [2.01]}, "own_bonds_Å": {"C2–C6": 1.52, "C6–C9": 1.49, "C9–C10": 1.37, "Ir1–C12": 2.24, "C10–C12": 1.45, "Ir1–C14": 2.26, "C12–C14": 1.45, "C9–C16": 1.49, "C14–C16": 1.52, "Ir1–C18": 2.24, "Ir1–C20": 2.34, "C18–C20": 1.42, "C20–C22": 1.52, "C22–C25": 1.54, "Ir1–C28": 2.2, "C25–C28": 1.53, "Ir1–C30": 2.17, "C28–C30": 1.43, "C30–C32": 1.51, "C18–C35": 1.52, "C32–C35": 1.54}, "bader_charge_e": -2.08, "bader_charges_e": {"Ir1": -0.84, "C2": 0.02, "C6": 0.04, "C9": -0.06, "C10": -0.05, "C12": -0.09, "C14": -0.13, "C16": -0.61, "C18": -0.09, "C20": -0.16, "C22": 0.02, "C25": 0.03, "C28": -0.12, "C30": -0.08, "C32": 0.06, "C35": 0.05}, "work_function_eV": {"the_layer_alone": 4.32, "with_it": 3.87}, "structure_Å": "Ir1 0.00 0.00 3.68; C2 -1.00 5.87 4.97; H3 -1.97 5.41 4.75; H4 -1.09 6.95 4.77; H5 -0.79 5.74 6.04; C6 0.11 5.26 4.11; H7 -0.14 5.44 3.03; H8 1.06 5.81 4.26; C9 0.35 3.81 4.33; C10 -0.41 2.94 5.07; H11 -1.33 3.20 5.59; C12 0.24 1.65 5.17; H13 0.18 1.11 6.12; C14 1.40 1.66 4.30; H15 2.34 1.17 4.57; C16 1.51 3.08 3.75; H17 2.49 3.54 4.01; C18 0.81 -1.15 5.42; H19 1.56 -0.50 5.90; C20 1.27 -1.87 4.29; H21 2.34 -1.78 4.05; C22 0.61 -3.18 3.89; H23 0.88 -3.96 4.63; H24 1.04 -3.53 2.93; C25 -0.92 -3.07 3.73; H26 -1.23 -3.70 2.89; H27 -1.43 -3.48 4.62; C28 -1.44 -1.65 3.47; H29 -2.02 -1.58 2.54; C30 -1.85 -0.77 4.51; H31 -2.69 -0.10 4.29; C32 -1.68 -1.08 5.98; H33 -1.84 -0.15 6.55; H34 -2.48 -1.78 6.32; C35 -0.29 -1.66 6.33; H36 -0.32 -2.76 6.30; H37 -0.04 -1.39 7.37; Al(l) -1.03 1.28 1.86; Al(l) 0.98 -1.16 1.76; Al(l) 1.38 3.37 1.76"}, "notes": ["Ir(EtCp)(cod)* is bound differently on the clean face (no bond to the slab), so the two faces' values are of unlike states."], "run_times": ["a search for a fragment's layers with the learned potential PET-MAD (148 atoms): 2,341 s on 16 vCPUs (AMD EPYC).", "anneals by molecular dynamics, and relaxations with a learned potential, and not DFT (120 atoms): 114 s on one shared H100.", "relaxations with a learned potential, and not DFT, 2 runs (120 to 157 atoms): 1 to 51 s each on one shared H100.", "rev-vdW-DF2 relaxation of a slab in our DFT code, 9 runs (120 to 157 atoms): 104 to 999 s each on 16 vCPUs (AMD EPYC).", "rev-vdW-DF2 single point on a slab in our DFT code, with a search for lower electronic states, 4 runs (120 to 157 atoms): 38 to 791 s each on 16 vCPUs (AMD EPYC, Intel Xeon).", "a search for a fragment's poses with the learned potential PET-MAD (157 atoms): 3,417 s on 16 vCPUs (AMD EPYC).", "r²SCAN+rVV10 single point on a slab in our DFT code, with a search for lower electronic states, 2 runs (120 to 157 atoms): 245 to 351 s each on 16 vCPUs (AMD EPYC).", "optB88-vdW single point on a slab in our DFT code, with a search for lower electronic states, 2 runs (120 to 157 atoms): 63 to 86 s each on 16 vCPUs (AMD EPYC).", "RPBE single point on a slab in our DFT code, with a search for lower electronic states, 2 runs (120 to 157 atoms): 49 to 62 s each on 16 vCPUs (AMD EPYC, Intel Xeon).", "rev-vdW-DF2 force constants of an adsorbate by finite differences in our DFT code, 7 runs (157 atoms): 1,106 to 1,683 s each on 16 vCPUs (AMD EPYC)."]}